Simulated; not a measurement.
{"formula": "Ti5Au2C3", "space_group": "R-3m", "property": "Bader charges", "method": {"name": "r²SCAN, with Bader's analysis of the density", "program": "our DFT code", "known_error": "In our tests on over 100 crystals, our DFT code's and VASP's mean charges of an element differed by 0.01 e in the median, and by about 0.3 e at most, in perchlorates, where our DFT code's match a calculation with all the electrons."}, "notes": ["Sites are numbered by element in the order of the structure's list, and are given only where an element's atoms differ by 0.05 e or more.", "A Bader charge is not an oxidation state: in a salt it's usually smaller, and in an alloy it also counts how the atoms share the space.", "Our own script averages the atoms' charges, and gives any maximum of the density on a bond between two like atoms of a non-metal or metalloid to those atoms.", "Electrons between the atoms, as in an electride, count as an atom's unless the density has a maximum there.", "The values leave out spin–orbit coupling."], "values": {"mean_charges_e": {"Ti": 1.63, "Au": -1.11, "C": -1.98}, "charges_of_unlike_sites_e": {"Ti1": 1.74, "Ti2": 1.59, "Ti3": 1.62, "C1": -2.05, "C2": -1.94}, "mean_basin_volumes_Å3": {"Ti": 9.0, "Au": 23.7, "C": 12.9}}, "structure": {"cell": {"a": 3.069, "c": 48.278}, "sites": [["Ti", "3a", 0, 0, 0], ["Ti", "6c", 0, 0, 0.1908], ["Ti", "6c", 0, 0, 0.2839], ["Au", "6c", 0, 0, 0.096], ["C", "3b", 0, 0, 0.5], ["C", "6c", 0, 0, 0.3602]], "relaxed_in": "r²SCAN", "starting_structure": "a calculated one, made by putting other elements into a structure from the Materials Project or the Crystallography Open Database and relaxing it with the learned potential PET-OMat"}, "ground_state": {"method": "r²SCAN", "program": "our DFT code", "energy_above_hull_meV_per_atom": 14, "magnetic_order": "none"}, "run_times": {"this_property": ["Our DFT code, r²SCAN single point with Bader charges (10 atoms, 676 k-points): 26 s on 4 vCPUs (AMD EPYC)."]}}